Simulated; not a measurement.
{"film": "silicon-rich hydrogenated amorphous silicon nitride (SiN:H) with 13% H", "guest": "Cd", "method": "Plane-wave PAW DFT in our DFT code, at Γ, in fixed periodic cells with one added atom of the guest. Many starts were proposed by a learned potential, and r²SCAN found every structure here, with a cutoff of 330 eV, coarse grids and a held total spin. Energies are single points at those structures, with a free spin and the program's search for lower electronic states, in r²SCAN, r²SCAN+rVV10 and PBEsol at 570 eV, and in HSE06 and DD-PBE0 at 510 eV. (The cutoffs are smooth, and the program's warnings quote their upper ends, 10% higher.) Another method may prefer another site, spin or path than r²SCAN's. DD-PBE0 is PBE0 with 1/ε∞ of exact exchange, here 0.25. A full shell with a wide gap was tested for a magnetic state only in r²SCAN. There is no spin–orbit coupling, and no thermal or zero-point term. A cell's highest filled and lowest empty Kohn–Sham levels are given where they lie at the guest, shifted for its images, which can put them outside the gap.", "cells": "The film is modelled by 5 periodic cells, with no surface, which were chosen from 12 for a low energy and a wide gap. Each was built from chosen groups, with no dangling bond, by Wooten, Winer and Weaire's bond switching on our own rough springs, at a chosen 2.6 g/cm³, so its chemistry is assumed, and a deposited film has more defects. The learned potential PET-MAD-S 1.6 then relaxed each, with or without a brief anneal, and kept whichever of 50 or more local disturbances lowered it, and r²SCAN+rVV10 relaxed it to zero stress. This record uses 2 of them.", "check_against_measurements": "We found no measured energy of solution or charge level to check these against. Ten ions' bonds in silica, two silicate glasses and As₂Se₃ were a mean of 3.7% from those in X-ray absorption, and mostly too long, which missed our mark of 3%. The measured ions have compensating charges nearby, which these lack, and six are in a glass of another composition.", "known_errors": "Cells scatter by a median 0.14 eV, and in 10 trials another seed's first search moved the stablest energy by a mean of 0.15 eV (each about 6% of a typical one), and at worst by 0.65 eV. In cells four times as large, 9 energies at charge +1 moved by a mean of 0.02 eV (about 1%), 16 at +2 by 0.10 eV (2%), and 10 at higher charges by 0.25 eV (5%), and at worst by 0.53 eV. About a tenth of charged sites have a potential that is centred away from the guest, and can be further off. VASP's r²SCAN, at the same structures, differed from 21 energies of solution by a mean of 0.04 eV (1.5%). A search twice as hard found a site over 0.1 eV lower for 16 of 81 charges, and ended that much higher for 3. Real films have rarer and deeper sites, and other defects, than a few small cells do, and their density may differ.", "film_alone": {"atoms_in_a_cell": {"Si": 52, "N": 56, "H": 16}, "density_g_per_cm3": 2.63, "r²SCAN_permittivity_at_Γ_as_a_median_of_three_cells": {"static": 7.06, "optical": 4.07}, "gap_at_Γ_eV": {"r²SCAN": 2.62, "r²SCAN+rVV10": 2.59, "PBEsol": 2.21, "HSE06": 3.29, "DD-PBE0": 4.03}, "flaws_summed_over_these_cells": {"Si with 3 bonds": 2}}, "definitions": "An energy of solution is that of moving one atom from its own crystal (hcp Cd, relaxed in each semilocal method on a dense mesh), or from the vacuum, to the lowest site found in a cell. Any electrons go to or from the middle of that method's gap. A real contact sets another Fermi level, and each eV higher adds the charge × 1 eV, so a negative energy needn't mean that the metal dissolves. A charge is the whole cell's, and needn't be the guest's oxidation state. Its images are corrected by Kumagai and Oba's scheme. Charges from 0 to +2 were tried. A learned potential relaxed over 100 starts in a cell, in its voids and its bonds, and at each charge r²SCAN relaxed the lowest few and some others. The guest replaces no atom, so a slow reaction with the film could end lower. A charge has values only if r²SCAN leaves no loose electron, hole or spin in the film in at least half of the cells, though the film's own bonds may take up or give a pair of electrons. A level under 0 or over the gap lies in a band. Two of the film's atoms count as bonded up to 0.33 Å over their covalent radii's sum, unless both are Si, Ge, B or P and they share two or more N, O or C neighbours. A bond is listed as broken or made only if their distance also changes by over 0.5 Å, and a metal's contacts with metals, Si or Ge aren't listed.", "stablest_charge_at_mid-gap": {"r²SCAN": "0", "r²SCAN+rVV10": "0", "PBEsol": "0", "HSE06": "0", "DD-PBE0": "0"}, "its_mean_energy_of_solution_eV": {"from_its_crystal": {"r²SCAN": 1.2, "r²SCAN+rVV10": 1.05, "PBEsol": 1.28}, "from_the_free_atom": {"r²SCAN": 0.13, "r²SCAN+rVV10": -0.28, "PBEsol": 0.08, "HSE06": 0.53, "DD-PBE0": 0.51}}, "mean_charge_levels_over_the_valence_edge_eV": {"r²SCAN": {"+2/+1": 0.28, "+1/0": 0.37}, "r²SCAN+rVV10": {"+2/+1": 0.27, "+1/0": 0.37}, "PBEsol": {"+2/+1": 0.26, "+1/0": 0.27}, "HSE06": {"+2/+1": 0.72, "+1/0": 0.81}, "DD-PBE0": {"+2/+1": 1.09, "+1/0": 1.17}}, "methods_agree_on": {"the_stablest_charge": true, "the_sign_from_its_crystal": true, "the_sign_from_the_free_atom": false}, "by_charge": {"0": {"mean_from_its_crystal_eV": {"r²SCAN": 1.2, "r²SCAN+rVV10": 1.05, "PBEsol": 1.28}, "mean_from_the_free_atom_eV": {"r²SCAN": 0.13, "r²SCAN+rVV10": -0.28, "PBEsol": 0.08, "HSE06": 0.53, "DD-PBE0": 0.51}, "r²SCAN_lowest_sites": {"cell 1": {"from_its_crystal_eV": 1.04, "film's_bonds_changed": "none", "neighbours_Å": "none (the nearest is H at 2.64)", "cell's_moment_μB": 0, "highest_filled_level": {"over_the_film's_valence_edge_eV": 0.33, "share_on_the_guest": 0.54}, "atoms_within_3.6_Å_of_the_guest_xyz": "H -0.75 1.46 -2.07; H -1.56 -1.80 1.33; H -1.53 0.58 2.23; H 1.87 1.45 -2.24; N 2.24 2.43 0.20; H -0.67 0.08 -3.26; N 0.92 -3.21 -0.14; N -1.66 -2.72 -1.04; N 0.66 -2.28 2.66; N 0.79 0.41 3.47; Si -0.99 -2.26 -2.62"}, "cell 2": {"from_its_crystal_eV": 1.36, "film's_bonds_changed": {"broken": {"N–H": 1}}, "neighbours_Å": "H 1.64, N 2.06", "cell's_moment_μB": 0, "atoms_within_3.6_Å_of_the_guest_xyz": "H -0.36 -0.04 -1.60; N 0.80 0.59 1.80; H -0.72 -2.21 0.49; H 1.68 -2.12 0.38; N -2.82 0.31 0.71; H 0.11 1.64 -2.47; N 1.63 2.50 -0.04; Si 1.39 2.17 1.62; H 2.36 1.98 -0.51; H 2.74 -0.38 -1.76; N -1.49 2.67 1.26; Si 0.54 -0.10 3.29; Si -3.11 0.69 -1.00"}}}, "+1": {"mean_from_its_crystal_eV": {"r²SCAN": 2.14, "r²SCAN+rVV10": 1.98, "PBEsol": 2.11}, "mean_from_the_free_atom_eV": {"r²SCAN": 1.07, "r²SCAN+rVV10": 0.65, "PBEsol": 0.92, "HSE06": 1.36, "DD-PBE0": 1.35}, "r²SCAN_lowest_sites": {"cell 1": {"from_its_crystal_eV": 2.04, "charge_correction_in_that_eV": 0.23, "film's_bonds_changed": "none", "neighbours_Å": "H 2.25, N 2.49, N 2.63, N 2.64", "cell's_moment_μB": 1.0, "guest's_Hirshfeld_moment_μB": 0.54, "highest_filled_level": {"over_the_film's_valence_edge_eV": -0.08, "share_on_the_guest": 0.47}, "lowest_empty_level": {"over_the_film's_valence_edge_eV": 0.92, "share_on_the_guest": 0.46}, "atoms_within_3.6_Å_of_the_guest_xyz": "H 0.13 -1.55 1.63; N -2.21 -0.44 -1.05; N -0.56 1.43 -2.14; N -0.54 2.55 0.42; H 0.98 -0.54 -2.85; Si 0.84 -1.13 2.89; Si -0.58 2.92 -1.27; Si 0.86 0.93 -2.99; N -2.63 1.11 1.63; Si -3.30 0.04 0.41; Si -2.13 0.69 -2.47; N 2.31 2.73 0.27"}, "cell 2": {"from_its_crystal_eV": 2.23, "charge_correction_in_that_eV": 0.23, "film's_bonds_changed": "none", "neighbours_Å": "H 2.11, H 2.32, N 2.60", "cell's_moment_μB": 1.0, "guest's_Hirshfeld_moment_μB": 0.53, "highest_filled_level": {"over_the_film's_valence_edge_eV": -0.23, "share_on_the_guest": 0.41}, "lowest_empty_level": {"over_the_film's_valence_edge_eV": 0.6, "share_on_the_guest": 0.43}, "atoms_within_3.6_Å_of_the_guest_xyz": "H 0.96 -1.62 0.96; H 1.97 0.17 -1.22; H -1.48 -1.65 1.08; H -1.09 1.26 1.97; N -0.14 1.15 2.33; H 1.67 2.58 0.08; N 0.84 2.98 0.51; H -0.93 2.30 -1.98; N -2.02 -1.31 -2.14; Si 1.73 -2.14 2.19; Si 0.60 2.74 2.16; H 1.12 -3.31 -0.71"}}}, "+2": {"mean_from_its_crystal_eV": {"r²SCAN": 3.16, "r²SCAN+rVV10": 3.0, "PBEsol": 2.96}, "mean_from_the_free_atom_eV": {"r²SCAN": 2.09, "r²SCAN+rVV10": 1.67, "PBEsol": 1.76, "HSE06": 2.29, "DD-PBE0": 2.27}, "r²SCAN_lowest_sites": {"cell 1": {"from_its_crystal_eV": 2.94, "charge_correction_in_that_eV": 0.93, "film's_bonds_changed": "none", "neighbours_Å": "H 1.94, N 2.28, N 2.42, N 2.51, N 2.61", "cell's_moment_μB": 0, "lowest_empty_level": {"over_the_film's_valence_edge_eV": 1.07, "share_on_the_guest": 0.28}, "atoms_within_3.6_Å_of_the_guest_xyz": "H 1.19 -1.20 -0.96; N -2.24 0.27 -0.32; H 1.13 1.11 -1.75; N -0.50 -0.24 2.35; N 0.87 2.30 0.50; N 2.05 -0.03 1.62; Si 1.00 -1.08 2.54; Si 0.85 -2.69 -1.21; Si -2.24 2.00 -0.67; Si 1.53 2.44 -1.15; Si -0.78 2.97 0.79; N -0.68 -3.05 -0.56; Si 1.98 1.73 1.79; N 1.00 -2.57 1.65; H 2.92 -0.43 1.29; Si -2.86 -0.71 -1.61; Si -0.44 1.35 3.23; N -1.44 2.49 -2.09; Si -1.87 -1.30 2.74; Si -0.48 -3.37 1.14"}, "cell 2": {"from_its_crystal_eV": 3.38, "charge_correction_in_that_eV": 0.92, "film's_bonds_changed": {"broken": {"N–H": 1}, "made": {"Si–N": 1, "Si–H": 1}}, "neighbours_Å": "H 1.86, H 2.01, N 2.23, N 2.32, N 2.71, N 2.73", "cell's_moment_μB": 0, "atoms_within_3.6_Å_of_the_guest_xyz": "H -0.35 -0.62 1.72; H 0.08 -2.00 -0.23; N -1.90 0.96 -0.63; N 1.89 0.59 -1.21; N 0.20 -0.91 -2.55; H -2.64 0.25 -0.63; N 1.83 1.10 1.69; Si 0.70 -2.28 -1.59; Si 2.20 1.84 0.05; Si -0.97 0.18 2.86; Si 1.02 0.61 -2.79; Si -2.18 2.13 0.70; N -0.07 1.98 -2.53; N -1.64 1.65 2.30; H 1.91 -2.57 0.81; Si 3.12 -0.64 -1.05; Si -1.80 1.63 -2.32; Si 0.55 3.48 -0.05; N 2.38 -2.09 -1.57"}}}}, "doubts": ["Some of these results are doubtful; see the notes after them."], "notes_on_the_results": {"doubts": ["No lower charge than the stablest was tried.", "At charge +2 in cell 2, the film ends 0.54 eV lower in r²SCAN once the guest is taken out again, and that gain isn't counted."]}, "run_times": ["the guest's starting places, by geometry alone, 2 runs: 12 to 13 s each on 4 vCPUs (AMD EPYC 9755).", "relaxations with a learned potential, and not DFT, 12 runs (125 atoms): 6 to 26 s each on one shared H100.", "relaxations at each charge, in r²SCAN at the searches' cutoff, in our DFT code, 2 runs (125 atoms): 65 to 66 s each on one H100.", "single points in r²SCAN, then r²SCAN+rVV10, then PBEsol, with the search for lower states, in our DFT code, 8 runs (124 to 125 atoms): 68 to 179 s each on 8 vCPUs (AMD EPYC, AMD EPYC 9755, Intel Xeon).", "single points in HSE06, then DD-PBE0, with the search for lower states, in our DFT code, 2 runs (124 atoms): 13 to 14 s each on one H200.", "relaxations of the film with the guest taken out, in r²SCAN at the searches' cutoff, in our DFT code, 2 runs (124 atoms): 156 to 220 s each on 4 vCPUs (AMD EPYC 9755).", "single points in r²SCAN, with the search for lower states, in our DFT code, 2 runs (124 atoms): 48 to 120 s each on 8 vCPUs (AMD EPYC 9755).", "single points in HSE06, then DD-PBE0, with the search for lower states, in our DFT code, 6 runs (125 atoms): 14 to 31 s each on one H100.", "the free atom in r²SCAN, in our DFT code (1 atoms): 21 s on 8 vCPUs (AMD EPYC).", "the free atom in r²SCAN+rVV10, in our DFT code (1 atoms): 33 s on 8 vCPUs (AMD EPYC).", "the free atom in PBEsol, in our DFT code (1 atoms): 8 s on 8 vCPUs (AMD EPYC).", "the free atom in HSE06, in our DFT code (1 atoms): 29 s on 8 vCPUs (AMD EPYC).", "the free atom in DD-PBE0, in our DFT code (1 atoms): 46 s on 8 vCPUs (AMD EPYC).", "the guest's own crystal, relaxed in r²SCAN, in our DFT code (2 atoms): 21 s on 8 vCPUs (AMD EPYC).", "the guest's own crystal, relaxed in r²SCAN+rVV10, in our DFT code (2 atoms): 26 s on 8 vCPUs (AMD EPYC).", "the guest's own crystal, relaxed in PBEsol, in our DFT code (2 atoms): 16 s on 8 vCPUs (AMD EPYC)."]}